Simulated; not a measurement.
{"formula": "YNi2RhGa4", "space_group": "R-3m", "property": "Bader charges", "method": {"name": "r²SCAN, with Bader's analysis of the density", "program": "our DFT code", "known_error": "In our tests on over 100 crystals, our DFT code's and VASP's mean charges of an element differed by 0.01 e in the median, and by about 0.3 e at most, in perchlorates, where our DFT code's match a calculation with all the electrons."}, "notes": ["Sites are numbered by element in the order of the structure's list, and are given only where an element's atoms differ by 0.05 e or more.", "A Bader charge is not an oxidation state: in a salt it's usually smaller, and in an alloy it also counts how the atoms share the space.", "Our own script averages the atoms' charges, and gives any maximum of the density on a bond between two like atoms of a non-metal or metalloid to those atoms.", "Electrons between the atoms, as in an electride, count as an atom's unless the density has a maximum there."], "values": {"mean_charges_e": {"Y": 1.67, "Ni": -0.43, "Rh": -0.79, "Ga": 0.0}, "charges_of_unlike_sites_e": {"Ga1": 0.41, "Ga2": -0.42}, "mean_basin_volumes_Å3": {"Y": 16.7, "Ni": 14.3, "Rh": 16.2, "Ga": 15.9}}, "structure": {"cell": {"a": 4.063, "c": 26.274}, "sites": [["Y", "3a", 0, 0, 0], ["Ni", "6c", 0, 0, 0.2306], ["Rh", "3b", 0, 0, 0.5], ["Ga", "6c", 0, 0, 0.1291], ["Ga", "6c", 0, 0, 0.4023]], "relaxed_in": "r²SCAN", "starting_structure": "a calculated one from the Alexandria database"}, "ground_state": {"method": "r²SCAN", "program": "our DFT code", "energy_above_hull_meV_per_atom": 91, "magnetic_order": "none"}, "run_times": {"this_property": ["Our DFT code, r²SCAN single point with Bader charges (8 atoms, 784 k-points): 35 s on 4 vCPUs (Intel Xeon)."]}}